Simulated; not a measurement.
{"formula": "K4UNp3S8", "space_group": "R-3m", "property": "Bader charges", "method": {"name": "r²SCAN+rVV10, with Bader's analysis of the density", "program": "our DFT code", "known_error": "In our tests on over 100 crystals, our DFT code's and VASP's mean charges of an element differed by 0.01 e in the median, and by about 0.3 e at most, in perchlorates, where our DFT code's match a calculation with all the electrons."}, "notes": ["A Bader charge is not an oxidation state: in a salt it's usually smaller, and in an alloy it also counts how the atoms share the space.", "Our own script averages the atoms' charges, and gives any maximum of the density on a bond between two like atoms of a non-metal or metalloid to those atoms.", "Electrons between the atoms, as in an electride, count as an atom's unless the density has a maximum there.", "The values leave out spin–orbit coupling.", "The remaining notes are on the crystal's structure and ground state.", "A partly filled 5f shell has several states in r²SCAN, and a calculation can end in one that is up to 0.1 eV per atom above the lowest, with another gap and another ranking of the magnetic orders.", "The ground state's moments on uranium and neptunium are the spins alone, without the orbital moments that spin–orbit coupling brings. The real moments on uranium and neptunium, and their order, may be quite different, or they may vanish.", "r²SCAN puts the filled 5f levels of uranium and neptunium too high and the empty ones too low, which can close a gap, and then makes its magnetic order unreliable.", "r²SCAN+rVV10 can give a metal moments that are too large, or that the real one lacks, and can choose the wrong order."], "caution": "The crystal's structure or ground state is in some doubt; see the notes after the results.", "values": {"mean_charges_e": {"K": 0.8, "U": 1.95, "Np": 1.86, "S": -1.34}, "mean_basin_volumes_Å3": {"K": 20.9, "U": 21.5, "Np": 21.3, "S": 32.8}}, "structure": {"cell": {"a": 8.268, "c": 21.873}, "sites": [["K", "3a", 0, 0, 0], ["K", "9e", 0.5, 0, 0], ["U", "3b", 0, 0, 0.5], ["Np", "9d", 0.5, 0, 0.5], ["S", "6c", 0, 0, 0.2362], ["S", "18h", 0.1663, 0.8337, 0.5698]], "relaxed_in": "r²SCAN+rVV10", "starting_structure": "a calculated one from the Alexandria database"}, "ground_state": {"method": "r²SCAN+rVV10", "program": "our DFT code", "energy_above_hull_meV_per_atom": 0, "magnetic_order": "ferromagnetic", "kind_of_order_is_decided_in_this_method": false}, "notes_on_the_results": {"notes": ["The remaining notes are on the crystal's structure and ground state.", "The magnetic order is undecided, since the lowest states are too close to rank with confidence.", "The ground state's bands, in r²SCAN+rVV10, touch or overlap only slightly, and that functional can close a real gap."]}, "run_times": {"this_property": ["Our DFT code, r²SCAN+rVV10 single point with Bader charges (16 atoms, 8×8×8 k-mesh, spin-polarised): 4.0 min on 16 vCPUs (Intel Xeon)."]}}